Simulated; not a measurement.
{"formula": "SrGe3Se4", "space_group": "Pm", "property": "band gap under pressure", "method": {"name": "r²SCAN+rVV10, from cells of slightly less and more volume with the shape and atoms relaxed, at 0 K", "program": "dft", "known_error": "In our tests of r²SCAN on nine mostly stiff crystals without moments, the gap's dE/d ln V was on average 1.0 eV from the measured one and its dE/dP 7 meV per GPa, though a soft crystal's error per GPa can be many times that."}, "caution": "The crystal's structure or ground state is in some doubt; see the notes after the results.", "values": {"gap_slope_with_pressure_meV_per_GPa": -30.9, "gap_slope_with_log_volume_eV": 1.16, "least_direct_gap_slope_with_log_volume_eV": 1.16, "hydrostatic_bulk_modulus_GPa": 37.6}, "structure": {"cell": {"a": 4.351, "b": 3.996, "c": 11.337, "beta": 89.88}, "sites": [["Sr", "1a", 0, 0, 0], ["Ge", "1a", 0.22, 0, 0.4945], ["Ge", "1b", 0.5485, 0.5, 0.2872], ["Ge", "1b", 0.8113, 0.5, 0.7707], ["Se", "1a", 0.4437, 0, 0.7726], ["Se", "1a", 0.9353, 0, 0.2883], ["Se", "1b", 0.4992, 0.5, 0.07], ["Se", "1b", 0.8715, 0.5, 0.5558]], "relaxed_in": "r²SCAN+rVV10", "starting_structure": "a calculated one from the Open Quantum Materials Database"}, "ground_state": {"method": "r²SCAN+rVV10", "program": "dft", "energy_above_hull_meV_per_atom": 76, "band_gap_eV": 0.67, "magnetic_order": "none"}, "notes_on_the_results": {"notes": ["With 2% less and more volume (steps of 0.02 in ln V), and the shape and atoms relaxed, the pressure changes by +0.79 and −0.71 GPa, which is a bulk modulus of 37.6 GPa. Each 1% of volume changes a by 0.41%, b by 0.19% and c by 0.40%, and the angles too.", "The r²SCAN+rVV10 gap changes by −23 meV when squeezed and by +23 meV when stretched, so dE/d ln V is 1.16 eV and dE/dP is −30.9 meV per GPa.", "The gap stays direct, so the least direct gap has nearly the same slope.", "The remaining notes are on the crystal's structure and ground state.", "At its size, the gap in r²SCAN+rVV10 is typically 20 to 40% too narrow, by our tests, and can be under half the real one."]}, "run_times": {"this_property": ["r²SCAN+rVV10 relaxation in a fixed cell, 7 runs (8 atoms, 196 k-points): from 15 s (3 steps) to 67 s (7 steps) on 16 vCPUs (AMD EPYC), summing to 3.5 min.", "r²SCAN+rVV10 single point with band energies, 3 runs (8 atoms, 120 k-points, bands at 58 k-points): 9 to 10 s each on 16 vCPUs (AMD EPYC), summing to 29 s.", "Together these used 64 vCPU-minutes."]}}